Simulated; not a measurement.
{"formula": "Cs2AuIF8", "space_group": "Immm", "property": "Bader charges", "method": {"name": "r²SCAN, with Bader's analysis of the density", "program": "our DFT code", "known_error": "In our tests on over 100 crystals, our DFT code's and VASP's mean charges of an element differed by 0.01 e in the median, and by about 0.3 e at most, in perchlorates, where our DFT code's match a calculation with all the electrons."}, "notes": ["Sites are numbered by element in the order of the structure's list, and are given only where an element's atoms differ by 0.05 e or more.", "A Bader charge is not an oxidation state: in a salt it's usually smaller, and in an alloy it also counts how the atoms share the space.", "Our own script averages the atoms' charges, and gives any maximum of the density on a bond between two like atoms of a non-metal or metalloid to those atoms.", "The values leave out spin–orbit coupling.", "The remaining notes are on the crystal's structure and ground state.", "In our tests on compounds of Rh, Ir, Pd, Pt or Au with oxygen or a halogen, the gap in r²SCAN was typically 30 to 50% narrower than HSE06's, which may itself be too wide."], "values": {"mean_charges_e": {"Cs": 0.95, "Au": 1.53, "I": 1.91, "F": -0.67}, "charges_of_unlike_sites_e": {"F1": -0.7, "F2": -0.71, "F3": -0.62}, "mean_basin_volumes_Å3": {"Cs": 34.3, "Au": 16.6, "I": 25.9, "F": 15.5}}, "structure": {"cell": {"a": 5.382, "b": 6.88, "c": 12.72}, "sites": [["Cs", "4i", 0, 0, 0.2188], ["Au", "2b", 0, 0.5, 0.5], ["I", "2d", 0.5, 0, 0.5], ["F", "4g", 0, 0.2043, 0], ["F", "4j", 0.5, 0, 0.339], ["F", "8l", 0, 0.3059, 0.3897]], "relaxed_in": "r²SCAN", "starting_structure": "a calculated one, made by putting other elements into a structure from the Materials Project or the Crystallography Open Database and relaxing it with the learned potential PET-OMat"}, "ground_state": {"method": "r²SCAN", "program": "our DFT code", "energy_above_hull_meV_per_atom": 21, "magnetic_order": "none"}, "run_times": {"this_property": ["Our DFT code, r²SCAN single point with Bader charges (12 atoms, 147 k-points): 11 s on 4 vCPUs (AMD EPYC)."]}}